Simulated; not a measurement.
{"formula": "Na2TiOS2", "space_group": "P2_1/c", "property": "refractive index and optical absorption", "method": {"name": "r²SCAN by independent particles, moved to HSE06's gap, without excitons, local fields, phonons or spin–orbit coupling", "program": "dft", "known_error": "In our tests on 54 crystals with direct gaps over 1.2 eV, it missed the refractive index measured below the gap by 3% on average, while Abbe numbers were about a quarter too high, and absorption near the edge was often only half the measured."}, "notes": ["The onsets share the error of HSE06's gap. In our tests on 25 oxides of early transition metals to which it gave 2 to 4 eV, HSE06 missed the measured gap, mostly an edge of absorption, by 0.4 eV on average, and was usually too wide.", "Coordinates of k are in the reciprocal axes of the conventional cell.", "The remaining notes are on the crystal's structure and ground state.", "The gap in r²SCAN is typically 20 to 30% too narrow, by our tests."], "structure": {"cell": {"a": 6.862, "b": 13.588, "c": 5.739, "beta": 113.26}, "sites": [["Na", "4e", 0.1041, 0.1384, 0.0448], ["Na", "4e", 0.2866, 0.5573, 0.1483], ["Ti", "4e", 0.4776, 0.1835, 0.6592], ["O", "4e", 0.4819, 0.7074, 0.1366], ["S", "4e", 0.1372, 0.1434, 0.5574], ["S", "4e", 0.3088, 0.5583, 0.6486]], "relaxed_in": "r²SCAN", "starting_structure": "a calculated one from the Materials Project"}, "values": {"refractive_index_at_long_wavelengths": 2.05, "electronic_permittivity": 4.19, "refractive_index_at_589_nm": 2.15, "refractive_index_at_589_nm_by_polarisation": {"along c": 1.98, "along b": 2.14, "perpendicular to the bc plane": 2.33}, "birefringence_at_long_wavelengths": 0.268, "birefringence_at_589_nm": 0.344, "abbe_number": 13, "onset_of_direct_absorption_at_1_per_μm_eV": 3.76, "onset_above_band_gap_eV": 0.1, "onset_of_direct_absorption_at_10_per_μm_eV": 3.82, "direct_absorption_at_589_nm_per_μm": 0, "efficiency_of_an_ideal_solar_cell_0.5_μm_thick_by_direct_absorption_percent": 0.4}, "ground_state": {"method": "r²SCAN", "program": "dft", "energy_above_hull_meV_per_atom": 0, "magnetic_order": "none"}, "notes_on_the_results": {"notes": ["Every transition is moved up by 0.82 eV, which makes the least direct gap 3.65 eV, as in HSE06. That is also its band gap.", "The transition across r²SCAN's least direct gap, at the zone-boundary point k = (0.5, 0, 0), is forbidden or nearly so: its Kane energy 2|p|²/m is under 0.01 eV. The first transition at that point whose mean Kane energy is 1 eV or more lies 0.56 eV higher.", "The polarisations' onsets lie close together: their spread, from where one reaches 1 per μm to where all do, is 0.06 eV.", "Up to 11 eV, the mean ε₂, smoothed, has 5 peaks, of which the lowest in energy and the most prominent are 5.5 at 4.1 eV, 4.2 at 6.1 eV, 3.9 at 8.4 eV and 4.2 at 8.9 eV."]}, "run_times": {"this_property": ["HSE06 single point with band energies (24 atoms, 24 k-points, bands at 7 k-points): 24 s on 32 vCPUs (AMD EPYC).", "r²SCAN single point with independent-particle optics, 2 runs (24 atoms, 40 k-points): 32 s (1 k-point for the optics, 64 empty bands) and 16 min (114 empty bands) on 4 vCPUs (AMD EPYC).", "Together these used 80 vCPU-minutes."]}}